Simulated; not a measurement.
{"formula": "YAuSb", "space_group": "P3m1", "property": "Mössbauer parameters", "of": {"nucleus": "197Au"}, "method": {"name": "r²SCAN+rVV10", "program": "dft", "known_error": "Those of linear gold(I) were 11 to 38% too small, and those of square-planar gold(III) up to 1.9 mm/s off, most of all where the measured one is near zero."}, "notes": ["Spin–orbit coupling is left out, which can move the gradients at and beside Au and Sb. In our tests it moved some heavy elements' by next to nothing, and Bi's in Bi₂Se₃ by over half.", "The line was fitted to shifts from −1.47 to +2.45 mm/s, so one outside that range may be further off."], "caution": "The crystal's structure or ground state is in some doubt; see the notes after the results.", "values": {"sites": {"Au": {"isomer_shift_mm_per_s": null, "quadrupole_splitting_mm_per_s": 1.17, "Vzz_1e21_V_per_m2": 11.1, "asymmetry": 0, "Vzz_axis": "along c"}}}, "structure": {"cell": {"a": 4.471, "c": 4.225}, "sites": [["Y", "1a", 0, 0, 0], ["Au", "1b", "1/3", "2/3", 0.3566], ["Sb", "1c", "2/3", "1/3", 0.5526]], "relaxed_in": "r²SCAN+rVV10", "starting_structure": "a calculated one from the Alexandria database"}, "ground_state": {"method": "r²SCAN+rVV10", "program": "dft", "energy_above_hull_meV_per_atom": 101, "magnetic_order": "none"}, "notes_on_the_results": {"notes": ["The parameters are for atoms at rest. Velocities are for the γ ray of 77.3 keV. The splitting has the sign of eQVzz, for the ground level's tabulated quadrupole moment Q of +547 mb (Stone, IAEA, INDC(NDS)-0833, 2021).", "At Au the isomer shift comes out as +4.29 mm/s.", "By Löwdin's projections in the DFT code, Au's d orbitals hold 9.61 electrons, and dxy + dx²−y² − (dxz + dyz)/2 − dz² is −0.06, with z along the axis of Vzz. These counts move charge from anions to cations, so they compare only between sites with like neighbours, and to about 0.03 electron. A positive imbalance makes Vzz more positive, but uneven p orbitals, which aren't counted, often outweigh it.", "The isomer shift is against a source in Pt, from the density at the nucleus by a straight line that is fitted to the measured shifts of 12 sites. It misses those by nearly a fifth of their range, so the shift isn't given as a value.", "The remaining notes are on the crystal's structure and ground state.", "Another structure of this formula, one built by analogy in space group P6_3/mmc, lies 84 meV per atom below the crystal."]}, "run_times": {"this_property": ["r²SCAN+rVV10 single point with electric field gradients (3 atoms, 16,875 k-points): 3.1 min on 4 vCPUs (Intel Xeon).", "r²SCAN+rVV10 single point with electric field gradients on a coarser k-mesh as a check (3 atoms, 6,156 k-points): 41 s on 4 vCPUs (Intel Xeon).", "r²SCAN+rVV10 single point (3 atoms, 3,600 k-points): 46 s on 4 vCPUs (Intel Xeon).", "Together these used 18 vCPU-minutes."]}}